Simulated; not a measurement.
{"formula": "Ni3V2O8", "space_group": "Cmce", "property": "vacancy", "of": {"defect": "O vacancy", "site": ["O", "16g", 0.2338, 0.1187, 0.4992], "charge": 0}, "method": {"name": "r²SCAN+U (U = 2.4 eV on Ni and 1 eV on V) supercell, relaxed in a fixed cell", "program": "dft", "known_error": ""}, "notes": ["It is in a ferrimagnetic supercell of 78 atoms that repeats every 10.1 Å.", "With a U, the energy of elemental O has a shift that is fitted to measured formation enthalpies.", "In the compound the chemical potential of O is at most its element's, and wherever it is lower, the vacancy costs less by as much.", "Only the neutral defect was calculated, though in a crystal with a gap a charged one may cost less.", "An element's sites are numbered in the order in which the structure lists them.", "The remaining notes are on the crystal's structure and ground state.", "In our tests on oxides of divalent Mn or Ni, the gap in r²SCAN with a U was mostly too narrow, by up to 1.8 eV.", "r²SCAN+U can choose the wrong magnetic order, or give one to a crystal that really has none."], "caution": "The crystal's structure or ground state is in some doubt; see the notes after the results.", "structure": {"cell": {"a": 5.92, "b": 11.402, "c": 8.238}, "sites": [["Ni", "4a", 0, 0, 0], ["Ni", "8e", 0.25, 0.1304, 0.25], ["V", "8f", 0, 0.124, 0.6188], ["O", "8f", 0, -0.0004, 0.2459], ["O", "8f", 0, 0.2489, 0.2298], ["O", "16g", 0.2338, 0.1187, 0.4992]], "relaxed_in": "r²SCAN+U (U = 2.4 eV on Ni and 1 eV on V)", "starting_structure": "a measured one from the Crystallography Open Database"}, "values": {"formation_energy_with_its_atom_put_in_its_element_eV": 4.98, "element_as": "O₂'s fitted energy", "change_of_net_moment_muB": 0.0}, "ground_state": {"method": "r²SCAN+U", "program": "dft", "energy_above_hull_meV_per_atom": 0, "magnetic_order": "ferrimagnetic", "kind_of_order_is_decided_in_this_method": false}, "notes_on_the_results": {"notes": ["Of the sites that DFT relaxed, the cheapest is O3.", "Relaxing moves the nearest atom, V, by 0.07 Å outwards.", "The crystal's gap in r²SCAN+U is 2.83 eV, and the vacancy leaves 1.0 electrons in it, about 1.0 eV above the valence band, and 1.0 electrons in it, about 1.5 eV above the valence band.", "Taken as a simple anion's, the vacancy frees two electrons. A U can hold them on single atoms, so relaxations were started with them on chosen atoms, and with none chosen. In the lowest, they go partly to 1 V at 1.7 Å from the empty site. The moment within that atom's sphere is 0.5 μB, against 0.0 in the crystal. Of the four starts, three ended in that state. The start on 1 V at 1.7 Å ended with them on 1 V at 1.7 Å, 0.15 eV higher, and with a net moment of 14.0 μB in the cell against the lowest's 12.0. Other placements may be lower.", "A learned potential (PET-OMat) gave DFT its first guesses, and found no other low minimum by pushing the atoms around this vacancy. Also relaxed: another O3, 0.08 eV higher (its largest move is O's 1.03 Å, its shortest new contact is O–V at 2.13 Å and its highest filled level lies about 1.5 eV above the valence band); O2, 0.29 eV higher (its largest move is Ni's 0.14 Å and its highest filled level lies about 1.6 eV above the valence band); O1, 0.39 eV higher (its largest move is V's 0.18 Å and its highest filled level lies about 1.3 eV above the valence band).", "The remaining notes are on the crystal's structure and ground state.", "The magnetic order is undecided, since the lowest states are too close to rank with confidence.", "The gap depends on the order: in r²SCAN+U and on the same k-points, another state, with opposed spins and no net moment, has a gap that is 0.07 eV wider."]}, "run_times": {"this_property": ["The learned potential PET-OMat, relaxations of a supercell with a vacancy (77 atoms, 4 defect positions): 4.5 min on 16 vCPUs (AMD EPYC).", "r²SCAN+U single point, 5 runs (spin-polarised): from 37 s (26 atoms, 72 k-points) to 98 s (77 atoms, 8 k-points) on 16 vCPUs (AMD EPYC), summing to 5.7 min.", "r²SCAN+U single point (26 atoms, 24 k-points, spin-polarised): 23 s on 4 vCPUs (AMD EPYC).", "r²SCAN+U relaxation in a fixed cell, 11 runs (77 atoms, 8 k-points, spin-polarised): from 94 s (5 steps) to 6.0 min (10 steps) on 16 vCPUs (AMD EPYC), summing to 32 min.", "r²SCAN+U relaxation in a fixed cell, 3 runs (8 k-points, spin-polarised): from 58 s (78 atoms, 5 steps) to 5.1 min (77 atoms, 8 steps) on 16 vCPUs (AMD EPYC), summing to 9.1 min.", "r²SCAN+U single point, 2 runs (77 atoms, 24 k-points, spin-polarised): 1.8 min each on 16 vCPUs (AMD EPYC).", "Together these used 15 vCPU-hours.", "Its runs, timed or not, include those on the perfect crystal, but not any shared ones behind its element's energy."]}}